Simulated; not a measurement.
{"material": "Fm-3m TbTe(100) on Fm-3m ThSe(100)", "family": "joints between two conductors", "design": {"substrate": "ThSe", "film": "TbTe", "fit": 1}, "method": "One abrupt interface between two stoichiometric slabs in vacuum, at 0 K, with the film strained to the substrate. Indices are on the axes of each space group's standard setting. Each crystal was relaxed beforehand in r²SCAN+rVV10 in VASP. The learned potential PET-MAD ranked its faces and endings, and with D3 chose the arrangement, and but for magnetic metals and some other magnets set the film's thinning and inner displacements and each slab's far face, which DFT holds as they are. r²SCAN+rVV10 in our DFT code (PAW, 480 eV, dipole correction) relaxed up to 6 Å on each side of the interface, and the same atoms of each slab alone, for up to three pairs of endings. The values are those of the pair with the highest work of separation less the cost of its two cuts, which is the potential's less what the bare slabs gain in DFT.", "check_against_measurements": {"summary": "The works were compared with published values for 30 pairs. The 6 pairs of solid elements, whose values rest on estimated surface energies, were 0.27 J/m² off (root mean square), but the 24 of a metal on a carbide, nitride or boride, mostly measured as liquid drops and then raised by 28% (the median by which the solid metals' calculated surface energies exceed their liquids' measured surface tensions), were 1.3 J/m² too high on average, and their differences hardly beat predicting none (1.15 against 1.26 J/m²). The work functions of 41 faces, nearly all of elements, were 0.31 eV off, and 0.11 eV too low on average. Works between other compounds, and the distance, are unchecked. About a fifth of the library was added after this comparison: most of its magnets, ordered alloys and semimetals, every crystal of over 24 atoms, and those with Pr, Nd or a noble gas.", "properties": {"work of separation": {"bar": "missed, with an error in a change of 1.18 J/m², against a bar of 0.45 and 1.44 for predicting no change", "least_change_taken_as_resolved": "1.45 J/m²"}, "contact potential": {"bar": "missed, with an error in a change of 0.41 eV, against a bar of 0.30 and 0.82 for predicting no change", "least_change_taken_as_resolved": "0.45 eV"}}}, "known_limit": "Where our DFT code holds a lanthanide's 4f shell in the core, it uses pslibrary's PAW files with an added f projector. That projector was set by agreement with VASP, so a repeat in VASP isn't wholly independent.", "warnings": ["The 4f electrons of Tb are held in the core, as for a trivalent atom, by pslibrary's PAW files with an added f projector that was set by agreement with VASP.", "Nothing tests how far the two crystals would react in time, or whether this interface could be grown. Other faces, endings or oxygen contents can give very different values."], "caution": "Some of these results are doubtful; see the notes after them.", "substrate": {"formula": "ThSe", "space_group": "Fm-3m", "lattice_lengths_A": [5.926, 5.926, 5.926], "face": "(100)", "cells_in_the_ending": 1, "outer_planes_before_relaxing": "ThSe, ThSe at 3.0 Å", "on_the_relaxed_bare_face": "each element's outermost atom lies at a depth of 0.0 Å for Se and 0.6 Å for Th", "bare_work_function_eV": 2.68}, "film": {"formula": "TbTe", "space_group": "Fm-3m", "lattice_lengths_A": [6.145, 6.145, 6.145], "face": "(100)", "cells_in_the_ending": 1, "outer_planes_before_relaxing": "TbTe, TbTe at 3.1 Å", "on_the_relaxed_bare_face": "each element's outermost atom lies at a depth of 0.0 Å for Te and 0.8 Å for Tb", "note": "The lattice lengths are the unstrained crystal's, and the bare levels the strained film's.", "bare_work_function_eV": 3.55}, "fit": "1 cell of TbTe(100) on 1 of ThSe(100), with [01-1] along [011], in 17.6 Å² and 16 atoms; the film is strained by −3.6% and −3.6% in the plane and +0.6% along its normal", "values": {"work_of_separation_J_per_m2": 1.1, "shortest_distance_across_A": 3.17, "contact_potential_eV": 0.86}, "standard_errors": {}, "definitions": {"work_of_separation_J_per_m2": "The energy to part the interface into two relaxed slabs, with the film still strained.", "shortest_distance_across_A": "The shortest distance between an atom of the substrate and one of the film.", "contact_potential_eV": "The film's work function less the substrate's, on the bare faces that join."}, "search": ["the learned potential PET-MAD, with D3's dispersion, relaxed 32 placings, and has a work of separation of 0.92 J/m² for this one", "ThSe ends, before relaxing and in one cell of its face, in ThSe, ThSe at 3.0 Å", "TbTe ends, before relaxing and in one cell of its face, in TbTe, TbTe at 3.1 Å", "the potential has no spin, and was given Y in place of Tb"], "other_endings": [], "bonding": "shortest distance across 3.17 Å (Te–Th, the film's atom first); contacts within 1.17 times their covalent radii and 0.7 Å of both atoms' shortest: Te–Th 5.7 per nm² at 3.17 Å, Tb–Se 5.7 per nm² at 3.31 Å", "structure": {"cell_A": [[4.191, 0.0, 0.0], [0.0, 4.191, 0.0], [0.0, 0.0, 35.84]], "symbols": "Th Se Th Se Th Se Th Se Tb Te Tb Te Tb Te Tb Te", "substrate_atoms": 8, "positions_from_the_learned_potential_A": [[2.12, 2.02, 7.27], [0.02, 4.12, 6.66], [0.01, 4.16, 9.76], [2.11, 2.06, 10.12], [2.1, 2.09, 13.21], [0.01, 4.18, 12.74], [0.01, 0.02, 15.69], [2.1, 2.11, 16.3], [0.0, 0.04, 28.31], [2.1, 2.14, 29.18], [2.1, 2.14, 26.06], [0.0, 0.04, 25.24], [0.01, 0.04, 21.95], [2.1, 2.13, 22.54], [2.1, 2.13, 19.45], [0.0, 0.03, 18.92]], "relaxed_positions_A": [[2.12, 2.02, 7.27], [0.02, 4.12, 6.66], [0.01, 4.16, 9.76], [2.11, 2.06, 10.12], [2.1, 2.1, 13.11], [0.01, 4.19, 12.72], [0.0, 0.04, 15.73], [2.1, 2.13, 16.21], [0.0, 0.04, 28.28], [2.1, 2.13, 29.15], [2.1, 2.13, 26.04], [0.0, 0.04, 25.22], [0.0, 0.04, 21.95], [2.1, 2.13, 22.62], [2.1, 2.13, 19.52], [0.0, 0.04, 18.9]], "largest_force_eV_per_A": 0.043}, "notes_on_the_results": {"warnings": ["In the joined cell, through much of the slab of ThSe, some distances between neighbours have changed by about 0.3 Å beyond any strain, so it may no longer have the structure that is named.", "In the joined cell, through much of the slab of TbTe, some distances between neighbours have changed by about 0.3 Å beyond any strain, so it may no longer have the structure that is named."]}, "run_times": ["structure search with the learned potential PET-MAD and D3 (16 atoms): 55 s on 16 vCPUs (AMD EPYC).", "r²SCAN+rVV10 relaxation of a slab in our DFT code, 3 runs (8 to 16 atoms): 28 to 76 s each on 16 vCPUs (Intel Xeon).", "r²SCAN+rVV10 single point of a slab in our DFT code, 3 runs (8 to 16 atoms): 8 to 21 s each on 16 vCPUs (AMD EPYC)."]}